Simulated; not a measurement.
{"material": "amorphous SiO₂/largely crystalline HfO₂ with an oxide layer of 50% La and 50% Sc", "family": "dipole layers between amorphous silica and largely crystalline hafnia", "design": {"dopant": "La", "codopant": "Sc", "share": 50}, "added_cations_1e14_per_cm2": {"La": 3.63, "Sc": 3.63}, "method": "Learned potentials made this structure. NEP89 quenched the two films, and PET-MAD relaxed them, and then, with every mass set to 25 u, melted the middle of the stack at 5000 K, held it at 3200 K for 4.5 ps, cooled it to 1400 K in 9 ps and then to 100 K, and relaxed it. r²SCAN at 500 eV (PAW, Γ point, dipole correction) then relaxed it for up to 12 steps, towards 0.12 eV/Å. Atoms tagged 0 stayed where the potentials put them, and those tagged 2 moved as one body. The undoped stacks' and crystalline oxides' values were calculated beforehand in the DFT code, with the same PAW files. A threshold shift is the vacuum step of a blank, which is the same stack with a layer of HfO₂, less this stack's.", "check_against_measurements": "This method missed its check: for six elements, differences between mean shifts were 0.32 V off, where 0.25 was allowed and predicting no change gives 0.44. That supports a large change's direction, and not its size. The other quantities are unchecked. Measured with Sc alone, in other stacks: −0.05 V for a whole film of its oxide, with fixed charge taken out (Adachi et al., ECS Transactions 11(4), 157, 2007).", "limits": "There is no silicon channel, gate metal or fixed charge, and the layer was put at the interface by hand. The potentials have no explicit long-range electrostatics. PET-MAD's energies favour large dipoles more than r²SCAN's do, so it probably exaggerates differences between layers. The slab's free faces can set its gap. The melt's height is fixed by an assumed volume for each oxide, which the added thickness mostly repeats.", "note": "This is one small glass. Its step scatters from glass to glass by 0.6 to 1.2 V, depending on the layer, so only the mean of many is a prediction. A state's shares are as the DFT code divides it among the atoms, and another division would give other shares.", "zero_of_the_shifts": "The blank only adds HfO₂ to HfO₂, which should shift nothing, yet its vacuum step lies 0.26 ± 0.05 V from that of the stack with no layer, for an unknown cause. So the zero of these shifts is unsure by about that much, and those from the blank were mostly more negative than the measured ones.", "threshold_shift_of_all_cells_V": {"mean": -0.437, "standard_error": 0.065, "cells": 128, "mean_from_the_stack_with_no_layer": -0.172}, "r2SCAN": {"vacuum_step_hafnia_less_silica_eV": -0.174, "slab_gap_eV": 3.535, "highest_filled_state_shares": {"O": 0.95, "Si": 0.0, "Hf": 0.05, "Sc": 0.0, "La": 0.0}, "lowest_empty_state_shares": {"O": 0.04, "Si": 0.0, "Hf": 0.0, "Sc": 0.0, "La": 0.95}, "threshold_shift_V": -1.471, "largest_force_left_eV_per_angstrom": 0.119, "dopants": {"La": {"effective_coordination_number": 5.08, "oxygen_bond_angstrom": 2.441, "share_of_its_oxygens_on_Si": 0.42, "share_of_its_oxygens_on_Hf": 0.68}, "Sc": {"effective_coordination_number": 4.54, "oxygen_bond_angstrom": 2.046, "share_of_its_oxygens_on_Si": 0.33, "share_of_its_oxygens_on_Hf": 0.6}}, "Si_O_Si_bridges": 42, "oxygens_on_one_Si": 12, "O_O_bonds": 0}, "structure_from_the_learned_potentials": {"cell_angstrom": [10.5, 10.5, 29.0], "elements": "O O O O O O Si Si Si O O O Si O Si Si Si Si O O O O O Si O O O Si O O Si O O O Si O O O Si O O Si O O O O O Si Si O Si O O O O O Si O O Si O Si O Si Si Si O O Si O O O O Hf Hf O Hf Hf O O Hf O O O Hf O O O O O O O Hf O Hf O O O O O Hf Hf O O O Hf Hf Hf O Hf O Hf O O O Hf O Hf O O O O O Hf O O O O O Hf O O Hf O Hf O O O Hf O O Hf Hf O Sc Sc O O O La O La La O Sc La O O O O O O Sc O", "tags": "11001100000011010001100001110101101101101100000100001011100001010101011112222112122221212122212121222122211211112112121221211112221211111111221211111111111111111111", "positions_angstrom": [[4.813, 7.026, 12.624], [3.101, 5.347, 10.469], [2.245, 6.961, 5.895], [9.739, 0.756, 5.109], [1.397, 0.962, 10.984], [6.387, 10.12, 10.34], [4.377, 3.445, 6.677], [8.325, 4.834, 6.457], [2.793, 5.748, 6.824], [3.972, 4.904, 6.045], [1.731, 2.239, 8.747], [9.006, 8.667, 5.436], [9.291, 9.89, 13.461], [0.265, 4.443, 18.219], [6.05, 4.673, 8.685], [7.613, 0.28, 11.203], [5.438, 9.182, 6.513], [8.047, 7.608, 6.234], [8.058, 1.578, 6.88], [3.467, 2.545, 11.01], [3.894, 7.856, 10.416], [2.16, 9.079, 7.646], [0.265, 2.458, 6.685], [9.608, 6.411, 8.468], [4.755, 3.789, 8.237], [7.015, 3.804, 9.667], [3.346, 9.353, 12.642], [0.124, 10.417, 10.902], [3.973, 8.956, 5.838], [8.834, 3.618, 11.552], [6.451, 1.424, 6.757], [7.026, 1.752, 11.529], [0.605, 4.912, 11.416], [10.213, 9.863, 7.316], [9.907, 4.489, 12.431], [10.312, 3.824, 13.834], [1.187, 9.284, 5.238], [5.54, 5.995, 9.511], [2.082, 5.442, 11.761], [9.506, 5.06, 7.57], [9.046, 6.303, 9.994], [5.224, 6.376, 14.117], [5.422, 9.258, 8.156], [1.712, 4.614, 7.296], [3.032, 2.526, 6.563], [6.487, 8.022, 6.107], [5.645, 2.652, 6.045], [3.931, 6.452, 9.615], [9.346, 2.083, 6.019], [3.34, 6.514, 8.136], [2.411, 8.58, 6.11], [6.914, 4.845, 7.304], [8.978, 6.341, 16.377], [8.411, 7.38, 7.843], [0.567, 9.374, 9.787], [9.115, 0.462, 10.55], [2.632, 1.601, 10.011], [0.404, 7.352, 8.239], [8.251, 6.157, 5.52], [1.647, 2.975, 7.318], [6.047, 0.08, 5.954], [3.527, 7.912, 12.036], [5.942, 1.275, 8.29], [7.292, 3.319, 11.198], [10.173, 9.781, 5.695], [5.304, 0.044, 9.143], [8.738, 3.546, 5.536], [3.766, 0.471, 9.538], [0.667, 8.96, 8.26], [2.636, 4.47, 12.897], [2.169, 7.001, 12.227], [7.914, 9.753, 12.472], [3.445, 4.322, 18.256], [2.03, 4.494, 22.359], [9.027, 4.487, 22.365], [0.278, 0.352, 22.067], [0.283, 7.077, 23.46], [7.156, 8.018, 19.734], [5.52, 9.447, 20.143], [7.281, 5.602, 22.08], [8.642, 0.302, 18.44], [7.281, 0.353, 22.074], [5.532, 5.933, 23.891], [0.262, 3.074, 21.876], [3.779, 1.824, 23.46], [1.229, 1.64, 15.763], [2.028, 0.684, 23.877], [3.144, 9.253, 17.93], [5.526, 3.122, 23.844], [1.99, 7.056, 19.89], [2.038, 8.377, 23.823], [3.797, 8.326, 21.872], [0.274, 1.825, 23.459], [8.066, 3.503, 15.234], [3.788, 7.079, 23.459], [2.075, 9.458, 15.619], [9.033, 8.374, 23.837], [7.948, 3.942, 18.089], [2.034, 5.937, 23.883], [2.021, 3.124, 23.826], [5.533, 9.739, 22.355], [0.293, 8.433, 19.722], [9.029, 0.679, 23.885], [3.782, 0.353, 22.065], [5.538, 8.375, 23.835], [7.517, 2.984, 19.81], [3.088, 7.824, 16.396], [5.532, 4.488, 22.368], [3.847, 2.122, 13.973], [5.358, 5.417, 18.518], [3.923, 6.88, 18.094], [4.29, 3.452, 12.639], [5.524, 0.679, 23.883], [1.466, 1.668, 18.938], [0.187, 7.188, 18.048], [7.277, 1.825, 23.467], [8.781, 1.352, 16.724], [9.028, 9.738, 22.358], [1.932, 4.182, 20.252], [9.036, 5.932, 23.889], [3.787, 3.074, 21.879], [9.186, 1.768, 19.781], [3.785, 5.601, 22.075], [1.908, 0.395, 17.295], [0.028, 9.83, 17.952], [5.667, 4.024, 20.018], [7.108, 6.414, 18.33], [9.02, 3.122, 23.843], [7.275, 3.072, 21.882], [2.031, 9.743, 22.352], [9.001, 9.59, 20.212], [0.279, 5.6, 22.074], [3.774, 8.299, 19.732], [3.528, 1.588, 17.28], [0.294, 3.066, 19.754], [9.068, 4.346, 20.258], [7.899, 8.97, 17.888], [9.024, 7.068, 19.929], [1.921, 5.649, 18.487], [5.408, 6.911, 20.059], [0.277, 8.324, 21.874], [7.285, 7.079, 23.466], [9.063, 5.71, 18.421], [7.287, 8.323, 21.877], [9.799, 2.288, 15.19], [8.385, 5.384, 14.774], [6.842, 1.519, 18.599], [2.143, 6.073, 16.452], [6.836, 6.44, 14.005], [7.44, 6.704, 11.532], [2.014, 9.543, 20.272], [3.363, 3.617, 15.946], [2.121, 0.404, 13.766], [9.6, 0.919, 13.823], [7.086, 2.763, 16.785], [3.728, 2.347, 19.509], [5.546, 4.072, 16.895], [6.205, 4.172, 12.041], [4.592, 7.365, 15.227], [4.736, 4.838, 14.251], [9.079, 5.844, 12.86], [9.306, 8.887, 14.697], [9.452, 8.302, 16.639], [0.047, 9.649, 12.353]]}, "structure_after_r2SCAN": {"cell_angstrom": [10.5, 10.5, 29.0], "elements": "O O O O O O Si Si Si O O O Si O Si Si Si Si O O O O O Si O O O Si O O Si O O O Si O O O Si O O Si O O O O O Si Si O Si O O O O O Si O O Si O Si O Si Si Si O O Si O O O O Hf Hf O Hf Hf O O Hf O O O Hf O O O O O O O Hf O Hf O O O O O Hf Hf O O O Hf Hf Hf O Hf O Hf O O O Hf O Hf O O O O O Hf O O O O O Hf O O Hf O Hf O O O Hf O O Hf Hf O Sc Sc O O O La O La La O Sc La O O O O O O Sc O", "tags": "11001100000011010001100001110101101101101100000100001011100001010101011112222112122221212122212121222122211211112112121221211112221211111111221211111111111111111111", "positions_angstrom": [[4.938, 7.39, 12.466], [3.24, 5.434, 10.584], [2.245, 6.961, 5.895], [9.739, 0.756, 5.109], [1.391, 1.044, 10.937], [6.397, 10.204, 10.329], [4.377, 3.445, 6.677], [8.325, 4.834, 6.457], [2.793, 5.748, 6.824], [3.972, 4.904, 6.045], [1.731, 2.239, 8.747], [9.006, 8.667, 5.436], [9.296, 10.175, 13.372], [0.17, 4.887, 17.982], [6.05, 4.673, 8.685], [7.631, 0.426, 11.137], [5.438, 9.182, 6.513], [8.047, 7.608, 6.234], [8.058, 1.578, 6.88], [3.467, 2.607, 11.002], [3.853, 7.973, 10.286], [2.16, 9.079, 7.646], [0.265, 2.458, 6.685], [9.608, 6.411, 8.468], [4.755, 3.789, 8.237], [7.049, 3.824, 9.622], [3.34, 9.616, 12.419], [0.122, 10.507, 10.84], [3.973, 8.956, 5.838], [8.89, 3.821, 11.524], [6.451, 1.424, 6.757], [7.096, 1.902, 11.478], [0.647, 5.204, 11.328], [10.213, 9.863, 7.316], [9.903, 4.837, 12.309], [10.269, 4.3, 13.783], [1.187, 9.284, 5.238], [5.557, 6.04, 9.455], [2.128, 5.601, 11.812], [9.506, 5.06, 7.57], [9.03, 6.315, 9.966], [5.268, 6.718, 13.974], [5.422, 9.258, 8.156], [1.712, 4.614, 7.296], [3.032, 2.526, 6.563], [6.487, 8.022, 6.107], [5.645, 2.652, 6.045], [3.964, 6.516, 9.603], [9.346, 2.083, 6.019], [3.34, 6.514, 8.136], [2.411, 8.58, 6.11], [6.914, 4.845, 7.304], [8.908, 6.743, 16.231], [8.411, 7.38, 7.843], [0.574, 9.41, 9.776], [9.12, 0.542, 10.429], [2.656, 1.65, 10.004], [0.404, 7.352, 8.239], [8.251, 6.157, 5.52], [1.647, 2.975, 7.318], [6.047, 0.08, 5.954], [3.562, 8.146, 11.917], [5.942, 1.275, 8.29], [7.358, 3.477, 11.178], [10.173, 9.781, 5.695], [5.294, 0.058, 9.139], [8.738, 3.546, 5.536], [3.768, 0.507, 9.524], [0.667, 8.96, 8.26], [2.538, 4.509, 12.903], [2.298, 7.15, 12.277], [7.919, 9.94, 12.42], [3.332, 4.794, 17.995], [1.929, 4.993, 22.124], [8.926, 4.986, 22.13], [0.177, 0.851, 21.833], [0.182, 7.576, 23.226], [7.047, 8.473, 19.516], [5.424, 9.927, 19.908], [7.18, 6.102, 21.846], [8.535, 0.757, 18.245], [7.18, 0.853, 21.84], [5.431, 6.432, 23.657], [0.161, 3.573, 21.642], [3.678, 2.323, 23.226], [1.192, 2.049, 15.528], [1.927, 1.183, 23.643], [3.065, 9.704, 17.696], [5.426, 3.621, 23.61], [1.922, 7.535, 19.685], [1.937, 8.876, 23.589], [3.696, 8.825, 21.637], [0.173, 2.324, 23.225], [8.001, 3.862, 15.014], [3.687, 7.578, 23.225], [2.082, 9.896, 15.38], [8.933, 8.873, 23.603], [7.841, 4.384, 17.858], [1.933, 6.436, 23.649], [1.921, 3.623, 23.592], [5.432, 10.238, 22.121], [0.213, 8.912, 19.522], [8.929, 1.178, 23.65], [3.682, 0.853, 21.831], [5.437, 8.874, 23.6], [7.424, 3.445, 19.58], [3.068, 8.253, 16.167], [5.432, 4.987, 22.133], [4.024, 2.403, 13.905], [5.259, 5.875, 18.281], [3.83, 7.339, 17.876], [4.333, 3.695, 12.538], [5.424, 1.178, 23.648], [1.378, 2.147, 18.694], [0.109, 7.606, 17.895], [7.176, 2.324, 23.232], [8.709, 1.777, 16.512], [8.928, 10.237, 22.123], [1.831, 4.686, 20.009], [8.935, 6.431, 23.654], [3.686, 3.574, 21.644], [9.101, 2.25, 19.531], [3.684, 6.1, 21.841], [1.844, 0.833, 17.103], [-0.061, 10.266, 17.737], [5.564, 4.492, 19.779], [7.008, 6.863, 18.122], [8.92, 3.621, 23.608], [7.174, 3.571, 21.647], [1.93, 10.242, 22.117], [8.921, 10.08, 19.989], [0.178, 6.099, 21.84], [3.686, 8.772, 19.507], [3.464, 2.019, 17.086], [0.209, 3.538, 19.526], [8.97, 4.818, 20.024], [7.784, 9.429, 17.695], [8.909, 7.548, 19.721], [1.802, 6.141, 18.27], [5.3, 7.37, 19.837], [0.176, 8.824, 21.64], [7.184, 7.578, 23.232], [8.953, 6.147, 18.249], [7.186, 8.822, 21.642], [9.733, 2.628, 14.991], [8.492, 5.713, 14.632], [6.745, 1.976, 18.384], [2.044, 6.577, 16.21], [6.878, 6.719, 13.874], [7.406, 7.025, 11.438], [1.919, 10.038, 20.027], [3.253, 4.028, 15.75], [2.212, 0.775, 13.58], [9.573, 1.237, 13.605], [6.978, 3.188, 16.56], [3.642, 2.842, 19.296], [5.454, 4.515, 16.671], [6.26, 4.349, 11.971], [4.613, 7.713, 15.057], [4.678, 5.217, 14.006], [9.084, 6.205, 12.676], [9.291, 9.228, 14.629], [9.362, 8.706, 16.529], [0.038, 9.809, 12.308]]}, "run_times": ["melt and quench of 2 cells with the learned potential PET-MAD, 64 runs (164 atoms): 2,180 to 5,998 s each on 4 vCPUs (AMD EPYC, Intel Xeon).", "r²SCAN relaxation, 128 runs (164 atoms): 141 to 934 s each on 16 vCPUs (AMD EPYC, Intel Xeon).", "HSE06 single point, 4 runs (164 atoms): 595 to 769 s each on 16 vCPUs (AMD EPYC, Intel Xeon)."]}